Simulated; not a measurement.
{"formula": "Y2CrO6", "space_group": "C2/c", "property": "spin–orbit splittings at the band edges", "method": {"name": "r²SCAN with spin–orbit coupling", "program": "dft", "known_error": "In our tests on 11 semiconductors with no atom heavier than tellurium, r²SCAN's split-off energies were typically 5% under the measured ones (in Carrier and Wei, arXiv:cond-mat/0403409), while its gaps are usually too narrow, and its spin splittings have had only one test against measurement (Sakano et al., arXiv:1205.3005)."}, "notes": ["The bands, and so the gap, were made self-consistent with spin–orbit coupling, with no atom moved.", "The crystal has an inversion, which with time reversal keeps every level twofold, so no band's spins are split.", "Coordinates of k are in the reciprocal axes of the conventional cell.", "The remaining notes are on the crystal's structure and ground state.", "The gap in r²SCAN is typically 20 to 30% too narrow, by our tests."], "values": {"r²SCAN_gap_without_the_coupling_eV": 2.08, "r²SCAN_gap_with_the_coupling_eV": 2.08, "valence_top_at": "zone-boundary point k = (1, 0, 0)", "conduction_bottom_at": "zone-boundary point k = (1, 0, 0)", "valence_spin_splitting_meV": 0, "valence_spin_splitting_coefficient_α_eV_Å": 0, "conduction_spin_splitting_meV": 0, "conduction_spin_splitting_coefficient_α_eV_Å": 0}, "structure": {"cell": {"a": 13.301, "b": 4.316, "c": 8.108, "beta": 108.49}, "sites": [["Y", "8f", 0.175, 0.0115, 0.0861], ["Cr", "4e", 0, 0.4571, 0.25], ["O", "8f", -0.0007, 0.2299, 0.4126], ["O", "8f", 0.1051, 0.3263, 0.8062], ["O", "8f", 0.2408, 0.4699, 0.6216]], "relaxed_in": "r²SCAN", "starting_structure": "a calculated one from the Open Quantum Materials Database"}, "ground_state": {"method": "r²SCAN", "program": "dft", "energy_above_hull_meV_per_atom": 0, "magnetic_order": "none"}, "notes_on_the_results": {"notes": ["Without the coupling, neither edge is a threefold level that lies clear of the other bands, so no split-off energy is given."]}, "run_times": {"this_property": ["r²SCAN+SOC single point with band energies (18 atoms, 60 k-points, with a search for the band edges over many further k-points): 13 s on 16 vCPUs (AMD EPYC)."]}}